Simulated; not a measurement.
{"formula": "NaMoO2(PO4)", "space_group": "P2_1/c", "property": "orbital make-up of the electronic states", "method": {"name": "r²SCAN, with Löwdin's projections of the states", "program": "our DFT code", "known_error": "In our tests on 61 crystals, our DFT code and VASP agreed within 0.05 eV on a centre and 1 point on a share nine times in ten, but another choice of orbitals often changes a share by 10 to 60% of itself, and typically moves a centre by 0.1 eV, or by 0.3 for an early metal's d and 0.7 for a metal's p."}, "notes": ["Our DFT code projects the states on free atoms' orbitals, made orthogonal by Löwdin's method, and our own script averages over energy, so counts and shares are approximate.", "A shell's centre is the mean energy of the middle 80% of its filled states, over all its element's atoms, and its marks are the means around their 10% and 90% points. Its count includes its share of the bonds, so a formally empty shell has one too.", "What a shell has below the lowest energy that is counted, as in the 2s bands of N, O and F, is left out, so its count can be short.", "Energies are from the valence-band top, and states are counted down to −12 eV. A shell may have gaps between its marks, so its centre is a mean and needn't be a level. Weight in a distant band can pull a mark far out, and the centre too.", "The shares of the highest filled and the lowest empty state are means over any states that are degenerate with them. Those within 0.3 eV can differ, since a flatter band nearby can outweigh that state.", "The rest of the states lies in shells that aren't named, such as most elements' outer s, or in no orbital, as between the atoms. Most metals' empty p shells aren't projected on, so their neighbours' counts and shares take in part of that weight.", "The remaining notes are on the crystal's structure and ground state.", "The gap in r²SCAN is typically 20 to 30% too narrow, by our tests."], "values": {"filled_shells": {"Mo 4d": {"electrons_per_atom": 3.4, "centre_eV": -4.14, "lower_mark_eV": -6.5, "upper_mark_eV": -2.3}, "P 3p": {"electrons_per_atom": 1.0, "centre_eV": -5.08, "lower_mark_eV": -6.4, "upper_mark_eV": -2.3}, "O 2p": {"electrons_per_atom": 4.9, "centre_eV": -2.59, "lower_mark_eV": -6.0, "upper_mark_eV": -0.5}}, "shares_within_0.3_eV_of_the_valence_band_top_percent": {"O 2p": 98, "the rest": 1}, "shares_within_0.3_eV_of_the_conduction_band_bottom_percent": {"Mo 4d": 62, "O 2p": 30, "P 3p": 1, "the rest": 7}, "shares_of_the_highest_filled_state_percent": {"O 2p": 99, "the rest": 1}, "shares_of_the_lowest_empty_state_percent": {"Mo 4d": 62, "O 2p": 28, "P 3p": 1, "the rest": 8}}, "structure": {"cell": {"a": 6.362, "b": 11.994, "c": 13.467, "beta": 116.48}, "sites": [["Na", "4e", 0.0718, 0.2033, 0.1121], ["Na", "4e", 0.388, 0.6736, 0.8497], ["Mo", "4e", 0.1445, 0.1039, 0.8863], ["Mo", "4e", 0.3828, 0.6057, 0.1318], ["P", "4e", 0.1856, 0.1129, 0.4353], ["P", "4e", 0.3639, 0.5423, 0.6226], ["O", "4e", 0.0241, 0.1682, 0.7582], ["O", "4e", 0.0728, 0.5757, 0.1259], ["O", "4e", 0.0981, 0.5345, 0.3578], ["O", "4e", 0.1465, 0.6185, 0.59], ["O", "4e", 0.2066, 0.2357, 0.4702], ["O", "4e", 0.2792, 0.6784, 0.0094], ["O", "4e", 0.2913, 0.0928, 0.3536], ["O", "4e", 0.2944, 0.0692, 0.0628], ["O", "4e", 0.3216, 0.0467, 0.5408], ["O", "4e", 0.472, 0.108, 0.914], ["O", "4e", 0.4632, 0.7051, 0.2334], ["O", "4e", 0.4859, 0.5265, 0.7479]], "relaxed_in": "r²SCAN", "starting_structure": "a calculated one from the Materials Project"}, "ground_state": {"method": "r²SCAN", "program": "our DFT code", "energy_above_hull_meV_per_atom": 0, "magnetic_order": "none"}, "run_times": {"this_property": ["Our DFT code, r²SCAN single point with density of states (72 atoms, 36 k-points, 225-point k-mesh for the density of states): 3.2 min on 16 vCPUs (AMD EPYC)."]}}